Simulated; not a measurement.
{"formula": "C17H14O", "space_group": "P-1", "property": "relaxed structure and formation energy", "method": {"name": "r²SCAN+rVV10", "program": "dft", "known_error": "On molecular and organic crystals with hydrogen in our tests, none with a Hubbard U, it put 14 formation energies 0.1 eV per atom below their measured enthalpies, and made volumes 5% too small, on average. Its competing phases and elements may have used any of our builds. Put on one zero, their energies agreed within 0.13 meV per atom in nine of ten, but about one magnetic run in fifty ended in another state."}, "notes": ["The hull is built from a list of measured and predicted phases of these elements, in the same method. Most of those were relaxed by a learned potential and then loosely by DFT, which in a few left the potential's cell as it was.", "The formation energy leaves out zero-point energy, which matters with so much hydrogen.", "The cohesive energy is relative to free atoms, and not to free molecules.", "An organic compound can lie far above the hull and still keep, since its bonds change only over high barriers.", "The groups are judged by their atoms' distances, and leave out bonds to metals.", "A label such as C1 counts that element's sites, in the structure's order.", "The formation energy is relative to graphite, H₂ molecules and O₂ molecules.", "Our list of phases has no other structure of this formula, so none was compared."], "caution": "Some of these results are doubtful; see the notes after them.", "structure": {"cell": {"a": 7.968, "b": 8.598, "c": 9.276, "alpha": 86.06, "beta": 76.1, "gamma": 71.72}, "sites": [["C", "2i", 0.0424, 0.2442, 0.4067], ["C", "2i", 0.0655, 0.8369, 0.1942], ["C", "2i", 0.0642, 0.8088, 0.3423], ["C", "2i", 0.088, 0.2109, 0.5547], ["C", "2i", 0.0915, 0.1555, 0.8529], ["C", "2i", 0.1309, 0.7565, 0.5819], ["C", "2i", 0.1179, 0.4052, 0.1809], ["C", "2i", 0.1697, 0.2706, 0.2723], ["C", "2i", 0.2085, 0.7898, 0.4248], ["C", "2i", 0.2333, 0.7415, 0.6994], ["C", "2i", 0.2385, 0.4278, 0.0518], ["C", "2i", 0.2432, 0.203, 0.6002], ["C", "2i", 0.2425, 0.1752, 0.7514], ["C", "2i", 0.3452, 0.1599, 0.2318], ["C", "2i", 0.391, 0.5824, 0.6898], ["C", "2i", 0.4109, 0.3151, 0.0104], ["C", "2i", 0.4631, 0.181, 0.1005], ["H", "2i", -0.0159, 0.494, 0.2135], ["H", "2i", 0.095, 0.1358, 0.9692], ["H", "2i", 0.1395, 0.7535, 0.8086], ["H", "2i", 0.1855, 0.851, 0.1166], ["H", "2i", 0.197, 0.5335, -0.017], ["H", "2i", 0.2879, 0.845, 0.6884], ["H", "2i", 0.345, 0.4747, 0.6945], ["H", "2i", 0.3634, 0.2185, 0.5242], ["H", "2i", 0.3627, 0.1709, 0.7883], ["H", "2i", 0.3859, 0.0547, 0.3012], ["H", "2i", 0.458, 0.576, 0.7806], ["H", "2i", 0.4031, 0.9079, 0.9307], ["H", "2i", 0.492, 0.5765, 0.586], ["H", "2i", 0.5036, 0.3313, 0.908], ["O", "2i", 0.3606, 0.8005, 0.3742]], "relaxed_in": "r²SCAN+rVV10", "before_relaxation": {"source": "a measured one from the Crystallography Open Database", "space_group": "P-1", "cell": {"a": 8.166, "b": 9.066, "c": 9.404, "alpha": 85.4, "beta": 75.82, "gamma": 71.6}, "sites": [["C", "2i", 0.0472, 0.2391, 0.4081], ["C", "2i", 0.0542, 0.8374, 0.1966], ["C", "2i", 0.0549, 0.8114, 0.3422], ["C", "2i", 0.0924, 0.2095, 0.5546], ["C", "2i", 0.0989, 0.1577, 0.8479], ["C", "2i", 0.1204, 0.7644, 0.58], ["C", "2i", 0.1259, 0.4029, 0.1923], ["C", "2i", 0.1719, 0.2678, 0.2736], ["C", "2i", 0.196, 0.7956, 0.4231], ["C", "2i", 0.2223, 0.7477, 0.6955], ["C", "2i", 0.242, 0.4286, 0.0658], ["C", "2i", 0.2431, 0.204, 0.5986], ["C", "2i", 0.2437, 0.1782, 0.7471], ["C", "2i", 0.3379, 0.1602, 0.2256], ["C", "2i", 0.3736, 0.5962, 0.6859], ["C", "2i", 0.4054, 0.32, 0.0179], ["C", "2i", 0.4527, 0.1859, 0.0978], ["H", "2i", 0.0159, 0.4769, 0.2232], ["H", "2i", 0.1027, 0.1405, 0.946], ["H", "2i", 0.1416, 0.7538, 0.7911], ["H", "2i", 0.1527, 0.8514, 0.1293], ["H", "2i", 0.2096, 0.5198, 0.0125], ["H", "2i", 0.2704, 0.8339, 0.6872], ["H", "2i", 0.3271, 0.51, 0.6954], ["H", "2i", 0.342, 0.2172, 0.5314], ["H", "2i", 0.3444, 0.1748, 0.7785], ["H", "2i", 0.3724, 0.0702, 0.2799], ["H", "2i", 0.4326, 0.5921, 0.7634], ["H", "2i", 0.4376, 0.8881, 0.9343], ["H", "2i", 0.4565, 0.5907, 0.5929], ["H", "2i", 0.4829, 0.3372, 0.9324], ["O", "2i", 0.3441, 0.8061, 0.3717]]}}, "values": {"formation_energy_eV_per_atom": -0.049, "energy_above_hull_meV_per_atom": 171, "cohesive_energy_eV_per_atom": 5.26, "band_gap_eV": 1.94, "gap_is_direct": false, "least_direct_gap_eV": 1.96, "density_g_per_cm3": 1.33, "volume_Å3_per_atom": 9.15, "magnetic_order": "none", "covalent_groups_of_non_metals_per_formula_unit": {"C17H14O": 1}, "dimensions_of_bonding": 0, "is_polar": false, "nearest_neighbours_Å": {"C–H": 1.08, "C–O": 1.22, "C–C": 1.36}, "neighbours": {"C1, C3, C4, C6 and C8": "3 C at 1.36 to 1.49 Å", "C2, C5, C7, C11, C12, C13, C14, C16 and C17": "1 H at 1.08 to 1.09 Å and 2 C at 1.38 to 1.41 Å (C–C–C 118 to 122°)", "C9": "1 O at 1.22 Å and 2 C at 1.49 Å", "C10": "2 H at 1.09 and 1.10 Å (107° apart) and 2 C at 1.49 and 1.53 Å (C–C–C 114°)", "C15": "3 H at 1.09 Å and 1 C at 1.53 Å", "H1, H2, H3, H4, H5, H6, H7, H8, H9, H10, H11, H12, H13 and H14": "1 C at 1.08 to 1.10 Å", "O": "1 C at 1.22 Å"}, "lowest_mixture_of_other_formulas": [{"formula": "CH4", "space_group": "I-43m", "share_of_atoms": 0.469, "formation_energy_eV_per_atom": -0.258, "structure_is_from": "the Materials Project"}, {"formula": "C", "share_of_atoms": 0.438}, {"formula": "H2O", "space_group": "R-3", "share_of_atoms": 0.094, "formation_energy_eV_per_atom": -1.067, "structure_is_from": "the Materials Project"}], "energy_above_that_mixture_meV_per_atom": 171}, "measured": ["Measured at 294 K: a = 8.166 Å, b = 9.066 Å, c = 9.404 Å, α = 85.40°, β = 75.82° and γ = 71.60° (Guo et al., Organic Chemistry Frontiers, 2018; COD 1554286). The relaxed volume is 8.6% smaller. In the measured cell, the relaxed fractional coordinates put every atom but H within 0.17 Å of its measured place, and every H within 0.33 Å. A measured place of H is often rough, above all where it was found with X-rays, which hardly see H and put it too near the atom that it is bonded to."], "notes_on_the_results": {"notes": ["DFT reaches this structure both by itself and after a learned potential has taken the relaxation's first steps. No distortion of lower symmetry was looked for, except any that an order of spins or orbitals brings, so the crystal may be unstable against one.", "Its volume ends 9% smaller than in the measured structure from which it began. The calculation leaves out thermal and zero-point expansion.", "The strongest bonds, judged by their lengths, form separate C₁₇H₁₄O groups, and the shortest contact between those is H–H at 2.09 Å. Between atoms other than H it is C–O at 3.16 Å.", "No moments survive from a start with parallel spins.", "The band gap is indirect, from a point near k = (0.18, 0.19, −0.07) to the zone-boundary point k = (0.5, 0.5, 0). At their nearest, the two edges' k-points lie 0.30 Å⁻¹ apart. The least direct gap lies at a point near k = (0.36, 0.24, 0.01). Here k is in the reciprocal axes of the conventional cell.", "In our tests on crystals of molecules, so narrow a gap in r²SCAN+rVV10 was typically 25 to 40% narrower than HSE06's, which may itself be too narrow."]}, "run_times": {"relaxation_and_ground_state": ["The learned potential PET-MAD, first guess at the structure, which DFT may not use (64 atoms): 26 s on 4 vCPUs (Intel Xeon).", "r²SCAN+rVV10 single point, 2 runs (64 atoms, spin-polarised): 19 s (18 k-points) and 26 s (3×3×3 k-mesh) on 16 vCPUs (Intel Xeon).", "r²SCAN+rVV10 relaxation, 4 runs (64 atoms): from 26 s (3×3×3 k-mesh, 12 steps) to 45 s (12 k-points, 13 steps) on 16 vCPUs, summing to 2.3 min.", "r²SCAN+rVV10 single point with band energies, 3 runs (64 atoms, 18 k-points): from 20 s (bands at 15 k-points) to 35 s (bands at 108 k-points) on 16 vCPUs (Intel Xeon), summing to 85 s.", "Together these used 73 vCPU-minutes."]}}